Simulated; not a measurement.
{"title": "CH₃Cl(g) → CH₃* + Cl*, at an atom of a step's edge and a top atom bonded to it (bare Si and bare C) on otherwise H-covered 4H-SiC(000-1) with bilayer steps", "sort": "dissociative adsorption", "process": "epitaxy on 4H-SiC from the vapour, or its doping, pretreatment or contamination", "equation": "CH₃Cl(g) → CH₃* + Cl*", "surface": "H-covered 4H-SiC(000-1) with bilayer steps: the face that ends in C, with a strip of the top bilayer, four zigzag chains wide, that runs along ⟨11-20⟩ and repeats every eight. The slab is two atomic layers thinner between the strips. The site is at the edge that ends in atoms with one dangling bond each. At the other edge, a top atom of Si is bonded to the lower terrace, and one of C bears two H. The terraces are far narrower than an off-axis wafer's, and only one of the polytype's two sorts of bilayer is on top. Each dangling bond bears H, except at the reacting site. The site is an atom of a step's edge and a top atom bonded to it (Si and C), which are bare. What it costs to uncover a site isn't counted. In the equation, * marks a group on the surface.", "molecules": ["chloromethane"], "series": [{"series": "dissociative adsorption, as the reaction changes (crystal: 4H-SiC; face: (000-1) with bilayer steps; cover of the other sites: H; at an atom of a step's edge and a top atom bonded to it (bare Si and bare C))", "what_changes": "the reaction", "here": "CH₃Cl(g) → CH₃* + Cl*"}, {"series": "dissociative adsorption, as the site changes (reaction: CH₃Cl(g) → CH₃* + Cl*; crystal: 4H-SiC; face: (000-1) with bilayer steps; cover of the other sites: H)", "what_changes": "the site", "here": "at an atom of a step's edge and a top atom bonded to it (bare Si and bare C)"}, {"series": "dissociative adsorption, as the face changes (reaction: CH₃Cl(g) → CH₃* + Cl*; crystal: 4H-SiC; cover of the other sites: H; site: an atom of a step's edge and a top atom bonded to it)", "what_changes": "the face", "here": "(000-1) with bilayer steps, at an atom of a step's edge and a top atom bonded to it (bare Si and bare C)"}], "method": {"slab": "The slab has 6 atomic layers, and was built at the bulk's r²SCAN+rVV10 lattice constants. Its lowest two layers are held, as is the underside's ending of H. The top's reconstruction and cover were chosen, and weren't tested against others. For this record DFT relaxed all but the 96 held atoms of the slab's 230 (Si₈₀C₈₀H₇₀), in a periodic cell of 12.30 by 21.30 Å at 90° (2.62 nm²) that is 22.5 Å high.", "dft": "Plane-wave PAW DFT in our DFT code, with a cutoff of 510 eV (around which the plane waves fade out), the single k-point (0.25, 0.25), Gaussian smearing of 0.02 eV and a dipole correction. Each gas is one molecule in a box, at the same cutoff. Structures were converged on r²SCAN+rVV10's own forces, to 0.03 eV/Å unless a doubt says otherwise, by our optimiser, in which a learned potential only chooses the next point. Each energy is then a single point with a search for lower electronic states, magnetic ones included. The values in HSE06-D3(BJ), rev-vdW-DF2 and RPBE are such single points on r²SCAN+rVV10's structures, and not those methods' own minima or saddles. RPBE has no dispersion term, so can put a state that dispersion binds, as it does a large adsorbed molecule, far too high.", "search": "Paths were searched with the potential PET-MAD (PET-MAD-S 1.6, learned from r²SCAN without spin), with D3(BJ) added. From 2 choices of reacting atoms it relaxed 95 poses with the bonds half made, tried to climb from 5 of them to saddles, and drove the bonds from 10 other starts, and found 10 paths, repeats included. The choices were of these sorts: CH₃ goes to the Si atom and Cl to the C atom; CH₃ goes to the C atom and Cl to the Si atom. One of the lowest paths was then tried in DFT. Each saddle has a negative curvature in DFT, and was followed down on both sides. A lower path, or another reaction altogether, may exist. Any barrier between the gas and the path's start wasn't searched for in DFT.", "clusters": "A value “on a cluster” is the slab's in HSE06-D3(BJ), plus the named method's less HSE06-D3(BJ)'s on C11H27ClSi7, which is cut from each structure around the reacting atoms, with H on its 19 cut bonds. A gas is its own cluster. Those runs are our DFT code's, all-electron and scalar-relativistic, with the functionals in x2c-TZVPPall with added diffuse functions, and with no counterpoise correction. Whatever the cluster leaves out, such as most of a molecule's binding by dispersion, stays the hybrid's. As a test of the cut, the change from r²SCAN+rVV10 to HSE06-D3(BJ) in the reaction energy differs by 0.06 eV between cluster and slab, or 1% of that value.", "zero_point_terms": "They are harmonic, from the vibrations of 15 atoms at and around the reacting bonds, with all the others held. Each is for r²SCAN+rVV10's own states, and needn't suit a method whose value is between others.", "warnings": "The optimiser's points go through the program's interface for dynamics, which can warn of a trajectory's energy whenever the search jumps to an unrelated structure. A real change of electronic state at a given structure shows against its single point, and is then listed as a doubt."}, "known_errors": ["This sort of step missed our check against measurements. Against 3 measured activation energies of hydrides' and HCl's sticking on Si(001) and Ge(001), with zero-point terms added and the lowest of our mechanisms for each, r²SCAN+rVV10 was off by 0.33 eV on average (98% of their mean size), and too low in each. On the same structures the error was 0.26 eV (77%) in HSE06-D3(BJ), 0.21 eV (62%) in rev-vdW-DF2, 0.19 eV (57%) in RPBE. An apparent activation energy of sticking is only a rough measure of the saddle's energy from the gas.", "In 94 random steps of this kind, a second search with two to four times the tries found a path more than 0.1 eV lower, or one with no barrier, in 6, where barriers averaged 1.0 eV. Six slower ones hadn't ended, and neither search can find a mechanism that wasn't among its routes.", "On our structures, mostly of non-metals, VASP's single points repeated 133 of r²SCAN+rVV10's barriers to 0.008 eV on average (1% of their mean size), and 159 reaction energies to 0.012 eV (1%). A finer k-mesh moved such values by under 0.01 eV on average (under 1%), and by 0.17 eV at most.", "Energies are electronic ones, extrapolated to no smearing, with no zero-point, thermal or entropy terms and no spin–orbit coupling. They hold for this slab and coverage, and the slab's size wasn't varied for this case."], "reacting_bonds": {"site_and_mechanism": "CH₃ goes to the C atom and Cl to the Si atom", "bonds_to_form": ["C231–C2", "Cl232–Si19"], "bonds_to_break": ["C231–Cl232"]}, "outcome": "One saddle was found on the path.", "values": [{"quantity": "barrier", "definition": "The energy of the saddle less that of the path's start.", "eV": {"r²SCAN+rVV10": 0.81, "HSE06-D3(BJ)": 1.07, "rev-vdW-DF2": 0.78, "RPBE": 0.82, "ωB97M-V on a cluster": null}, "agreement": "The slab's 3 methods with dispersion span 0.29 eV, or 36% of r²SCAN+rVV10's value.", "zero_point_term_to_add_eV": {"r²SCAN+rVV10": -0.11}}, {"quantity": "saddle's energy from the gas", "definition": "The energy of the saddle less that of the reactants apart. It's negative where the saddle lies below the gas's level.", "eV": {"r²SCAN+rVV10": 0.22, "HSE06-D3(BJ)": 0.4, "rev-vdW-DF2": 0.24, "RPBE": 0.9, "ωB97M-V on a cluster": null}, "agreement": "The slab's 3 methods with dispersion agree on the sign, and span 0.18 eV, or 82% of r²SCAN+rVV10's value. RPBE, without dispersion, has the same sign as r²SCAN+rVV10.", "zero_point_term_to_add_eV": {"r²SCAN+rVV10": -0.07}}, {"quantity": "reverse barrier", "definition": "The energy of the saddle less that of the path's end.", "eV": {"r²SCAN+rVV10": 4.3, "HSE06-D3(BJ)": 4.6, "rev-vdW-DF2": 4.12, "RPBE": 3.93, "ωB97M-V on a cluster": null}, "agreement": "The slab's 3 methods with dispersion span 0.48 eV, or 11% of r²SCAN+rVV10's value.", "zero_point_term_to_add_eV": {"r²SCAN+rVV10": -0.15}}, {"quantity": "largest rise", "definition": "Each method's own largest rise from one state to a later one, between the reactants and the products, among the states that it calculated. In r²SCAN+rVV10 it's from the path's start to the saddle.", "eV": {"r²SCAN+rVV10": 0.81, "HSE06-D3(BJ)": 1.07, "rev-vdW-DF2": 0.78, "RPBE": 0.9, "ωB97M-V on a cluster": null}, "agreement": "The slab's 3 methods with dispersion span 0.29 eV, or 36% of r²SCAN+rVV10's value.", "zero_point_term_to_add_eV": {"r²SCAN+rVV10": -0.11}}, {"quantity": "adsorption energy", "definition": "The energy of the path's start less that of the reactants apart. It's negative where the gas binds, before it reacts. Only places near the reacting sites were searched.", "eV": {"r²SCAN+rVV10": -0.59, "HSE06-D3(BJ)": -0.66, "rev-vdW-DF2": -0.54, "RPBE": 0.08, "ωB97M-V on a cluster": -0.64}, "agreement": "The slab's 3 methods with dispersion agree on the sign, and span 0.12 eV, or 20% of r²SCAN+rVV10's value. RPBE, without dispersion, has the opposite sign to r²SCAN+rVV10.", "zero_point_term_to_add_eV": {"r²SCAN+rVV10": 0.04}}, {"quantity": "reaction energy", "definition": "The energy of the path's end less that of the reactants apart. It's negative where the step releases energy. The product is the minimum in which this path ends, and may not be the lowest.", "eV": {"r²SCAN+rVV10": -4.08, "HSE06-D3(BJ)": -4.2, "rev-vdW-DF2": -3.88, "RPBE": -3.03, "ωB97M-V on a cluster": -4.22}, "agreement": "The slab's 3 methods with dispersion agree on the sign, and span 0.32 eV, or 8% of r²SCAN+rVV10's value. RPBE, without dispersion, has the same sign as r²SCAN+rVV10.", "zero_point_term_to_add_eV": {"r²SCAN+rVV10": 0.08}}], "rate_constants": {"about": "log₁₀ of rates in s⁻¹ over one saddle at one site, by harmonic transition-state theory. Each takes its method's energies, and r²SCAN+rVV10's quantum vibrations of the atoms that the zero-point terms cover, with those under 50 cm⁻¹ raised to that. The spread is that of the methods with dispersion. It isn't the whole error, since tunnelling, other paths, anharmonic motion and the other atoms' entropy are left out. None is given where a barrier is too low for the theory, or from a molecule that the method binds by under 3kT. They haven't been checked against measurements, and aren't rates of growth or etching.", "tables": [{"of": "From the gas over the saddle. It's for a free site and an ideal gas at 1 Torr, and holds while adsorbed molecules mostly desorb again. None is given where they would mostly fill the site.", "rates": [{"celsius": 1100, "log10_per_second": {"r²SCAN+rVV10": 2.7, "HSE06-D3(BJ)": 2.0, "rev-vdW-DF2": 2.6, "RPBE": 0.2}, "spread_in_decades": 0.7}, {"celsius": 1350, "log10_per_second": {"r²SCAN+rVV10": 3.0, "HSE06-D3(BJ)": 2.4, "rev-vdW-DF2": 2.9, "RPBE": 0.8}, "spread_in_decades": 0.6}, {"celsius": 1600, "log10_per_second": {"r²SCAN+rVV10": 3.2, "HSE06-D3(BJ)": 2.7, "rev-vdW-DF2": 3.1, "RPBE": 1.3}, "spread_in_decades": 0.5}]}, {"of": "From the path's start over the saddle. The molecule can desorb instead, so this doesn't rank gases by how readily they react.", "rates": [{"celsius": 1100, "log10_per_second": {"r²SCAN+rVV10": 11.0, "HSE06-D3(BJ)": 10.1, "rev-vdW-DF2": 11.1, "RPBE": null}, "spread_in_decades": 1.0}, {"celsius": 1350, "log10_per_second": {"r²SCAN+rVV10": 11.5, "HSE06-D3(BJ)": 10.7, "rev-vdW-DF2": 11.6, "RPBE": null}, "spread_in_decades": 0.9}, {"celsius": 1600, "log10_per_second": {"r²SCAN+rVV10": 11.8, "HSE06-D3(BJ)": 11.1, "rev-vdW-DF2": 11.9, "RPBE": null}, "spread_in_decades": 0.8}]}, {"of": "Backwards from the path's end over the saddle.", "rates": [{"celsius": 1100, "log10_per_second": {"r²SCAN+rVV10": -0.3, "HSE06-D3(BJ)": -1.4, "rev-vdW-DF2": 0.3, "RPBE": 1.0}, "spread_in_decades": 1.7}, {"celsius": 1350, "log10_per_second": {"r²SCAN+rVV10": 2.1, "HSE06-D3(BJ)": 1.2, "rev-vdW-DF2": 2.7, "RPBE": 3.3}, "spread_in_decades": 1.5}, {"celsius": 1600, "log10_per_second": {"r²SCAN+rVV10": 3.9, "HSE06-D3(BJ)": 3.1, "rev-vdW-DF2": 4.4, "RPBE": 4.9}, "spread_in_decades": 1.3}]}]}, "notes": ["ωB97M-V on a cluster gave no energy for the saddle. A closed shell or a doublet on the cluster can't stand for the slab's spin."], "states": {"about": "All of these are r²SCAN+rVV10's, unless a key names another method. An atom's number is its place in the cell, and a bonded neighbour is any atom within about 1.3 times the sum of the covalent radii, which at a saddle can be a mere contact. Energies count from the surface before the step, with any arriving gas far away. An imaginary wavenumber is from DFT's curvature along a direction that the optimiser's model gave, so its size is a lower limit. Stiff vibrations are the harmonic ones above 1300 cm⁻¹, of the atoms around the reacting bonds alone. Atoms' moments are Hirshfeld's. A slab's gap and edges are those of the whole thin slab at its k-points, surface states and underside included, so they aren't the material's own. Those points omit Γ, so they can overstate even the slab's gap, and serve only to compare states. Where a molecule has no bound empty level, its LUMO is a state of its box. The dipole is the whole cell's, and is positive where its positive end is on top.", "in_order": [{"state": "the surface before the step", "is": "a minimum", "stiff_vibrations_per_cm": [2123, 3046], "bonded_neighbours_Å": {"C2": "Si19 1.74, Si18 1.82, Si22 1.85", "Si19": "C2 1.74, C3 1.83, C47 1.83"}, "bader_charges_e": {"C2": -2.78, "Si19": 2.72}, "gap_eV": {"r²SCAN+rVV10": 2.13, "HSE06-D3(BJ)": 2.8}, "band_edges_from_the_vacuum_eV": {"r²SCAN+rVV10": {"highest_filled": -4.41, "lowest_empty": -2.27}, "HSE06-D3(BJ)": {"highest_filled": -4.8, "lowest_empty": -2.0}}, "dipole_e_Å": 2.28}, {"state": "the arriving gas", "is": "a molecule of CH₃Cl", "lengths_Å": {"C231–Cl232": 1.78}, "stiff_vibrations_per_cm": [1375, 1478, 1480, 3068, 3167, 3170], "bonded_neighbours_Å": {"C231": "H233 1.09, H235 1.09, H234 1.09, Cl232 1.78", "Cl232": "C231 1.78"}, "bader_charges_e": {"C231": 0.17, "Cl232": -0.3}, "homo_lumo_gap_eV": {"r²SCAN+rVV10": 7.02, "HSE06-D3(BJ)": 7.53}}, {"state": "the path's start", "is": "a minimum", "energy_eV": -0.59, "lengths_Å": {"C231–C2": 3.24, "Cl232–Si19": 2.65, "C231–Cl232": 1.8}, "stiff_vibrations_per_cm": [1363, 1455, 1482, 2088, 2968, 3028, 3133, 3187], "bonded_neighbours_Å": {"C2": "Si19 1.75, Si18 1.82, Si22 1.84", "Si19": "C2 1.75, C3 1.83, C47 1.85, Cl232 2.65", "C231": "H235 1.08, H233 1.09, H234 1.09, Cl232 1.80", "Cl232": "C231 1.80, Si19 2.65"}, "bader_charges_e": {"C2": -2.79, "Si19": 2.76, "C231": 0.1, "Cl232": -0.33, "sum over the atoms from the gas": 0.02}, "gap_eV": {"r²SCAN+rVV10": 2.81, "HSE06-D3(BJ)": 3.43}, "dipole_e_Å": 2.7}, {"state": "the saddle", "is": "a saddle", "energy_eV": 0.22, "lengths_Å": {"C231–C2": 3.3, "Cl232–Si19": 2.24, "C231–Cl232": 2.26}, "angles_deg": {"Cl232–C231–C2": 67, "C231–Cl232–Si19": 99}, "imaginary_wavenumber_per_cm": 594, "stiff_vibrations_per_cm": [1401, 1424, 2106, 3013, 3070, 3246, 3286], "bonded_neighbours_Å": {"C2": "Si19 1.78, Si18 1.82, Si22 1.83", "Si19": "C2 1.78, C3 1.84, C47 1.88, Cl232 2.24", "C231": "H235 1.08, H233 1.08, H234 1.08", "Cl232": "Si19 2.24"}, "bader_charges_e": {"C2": -2.61, "Si19": 2.87, "C231": -0.02, "Cl232": -0.58, "sum over the atoms from the gas": -0.36}, "moments_muB": {"cell": 0.0, "C231": 0.31, "C2": -0.24}, "gap_eV": {"r²SCAN+rVV10": 0.18, "HSE06-D3(BJ)": 0.51}, "dipole_e_Å": 2.66}, {"state": "the path's end", "is": "a minimum", "energy_eV": -4.08, "lengths_Å": {"C231–C2": 1.55, "Cl232–Si19": 2.12, "C231–Cl232": 3.36}, "stiff_vibrations_per_cm": [1393, 1490, 1493, 2149, 2999, 3018, 3058, 3070], "bonded_neighbours_Å": {"C2": "C231 1.55, Si19 1.86, Si18 1.88, Si22 1.89", "Si19": "C3 1.85, C2 1.86, C47 1.88, Cl232 2.12", "C231": "H235 1.09, H234 1.09, H233 1.09, C2 1.55", "Cl232": "Si19 2.12"}, "bader_charges_e": {"C2": -2.16, "Si19": 2.9, "C231": 0.03, "Cl232": -0.8, "sum over the atoms from the gas": -0.8}, "gap_eV": {"r²SCAN+rVV10": 3.29, "HSE06-D3(BJ)": 3.89}, "dipole_e_Å": 2.35}]}, "structures": {"about": "Positions in Å of the reacting groups and the atoms that hold them, with the vacuum along +z. The slab is periodic in its plane, so two bonded atoms may be printed a cell apart. The minima and saddles are r²SCAN+rVV10's.", "the path's start": "C2 4.60 9.74 13.16; C3 7.69 9.74 13.12; Si18 3.11 8.90 12.53; Si19 6.09 9.12 12.47; Si22 4.61 11.48 12.57; C47 6.16 8.86 10.64; C231 5.22 7.29 15.20; Cl232 6.17 6.80 13.75; H233 5.90 7.28 16.05; H234 4.84 8.29 14.97; H235 4.42 6.57 15.31", "the saddle": "C2 4.60 9.75 13.08; C3 7.70 9.75 13.13; Si18 3.09 8.89 12.53; Si19 6.13 9.00 12.53; Si22 4.61 11.50 12.54; C47 6.16 8.86 10.65; C231 5.16 7.58 15.50; Cl232 6.16 7.01 13.55; H233 6.05 7.53 16.11; H234 4.77 8.56 15.23; H235 4.48 6.74 15.51", "the path's end": "C2 4.60 9.75 13.18; C3 7.69 9.75 13.12; Si18 3.08 8.88 12.51; Si19 6.14 8.92 12.54; Si22 4.61 11.52 12.52; C47 6.15 8.86 10.67; C231 4.56 9.76 14.72; Cl232 6.16 7.05 13.55; H233 5.48 10.17 15.15; H234 3.74 10.37 15.10; H235 4.44 8.76 15.13"}, "run_times": ["relaxations with the learned potential PET-MAD and D3(BJ) (230 atoms): 66 s on 8 vCPUs (AMD EPYC).", "search for the step's paths with the learned potential PET-MAD and D3(BJ) (235 atoms): 3,712 s on 16 vCPUs (AMD EPYC).", "r²SCAN+rVV10 relaxation in our DFT code, with the learned potential PET-MAD choosing the steps, 4 runs (230 to 235 atoms): 109 to 201 s each on 16 vCPUs (AMD EPYC, Intel Xeon).", "r²SCAN+rVV10 single point in our DFT code, with a search for lower electronic states, 10 runs (230 to 235 atoms): 136 to 554 s each on 16 vCPUs (AMD EPYC, AMD EPYC 9755, Intel Xeon).", "r²SCAN+rVV10 relaxation of a molecule in our DFT code, with the learned potential PET-MAD choosing the steps (5 atoms): 29 s on 8 vCPUs (Intel Xeon).", "r²SCAN+rVV10 single point of a molecule in our DFT code, with a search for lower electronic states (5 atoms): 42 s on 8 vCPUs (Intel Xeon).", "r²SCAN+rVV10 search for saddles and their ends in our DFT code, with the learned potential PET-MAD choosing the steps, 2 runs (235 atoms): 766 to 14,558 s each on 16 vCPUs (AMD EPYC, Intel Xeon).", "rev-vdW-DF2 single point of a molecule in our DFT code, with a search for lower electronic states (5 atoms): 24 s on 8 vCPUs (AMD EPYC 9755).", "RPBE single point of a molecule in our DFT code, with a search for lower electronic states (5 atoms): 28 s on 8 vCPUs (AMD EPYC 9755).", "HSE06-D3(BJ) single point of a molecule in our DFT code, with a search for lower electronic states (5 atoms): 18 s on 8 vCPUs (AMD EPYC 9755).", "rev-vdW-DF2 single point in our DFT code, with a search for lower electronic states (230 atoms): 118 s on 16 vCPUs (AMD EPYC).", "RPBE single point in our DFT code, with a search for lower electronic states (230 atoms): 88 s on 16 vCPUs (AMD EPYC).", "HSE06-D3(BJ) single point in our DFT code, with a search for lower electronic states (230 atoms): 22 s on one H200.", "rev-vdW-DF2 single points on 3 structures in our DFT code, with a search for lower electronic states (235 atoms): 503 s on 16 vCPUs (AMD EPYC).", "RPBE single points on 3 structures in our DFT code, with a search for lower electronic states (235 atoms): 561 s on 16 vCPUs (Intel Xeon).", "HSE06-D3(BJ) single points on 3 structures in our DFT code, with a search for lower electronic states (235 atoms): 9,010 s on 16 vCPUs (Intel Xeon).", "r²SCAN+rVV10 force constants by finite differences in our DFT code, 4 runs (230 to 235 atoms): 762 to 8,286 s each on 16 vCPUs (AMD EPYC, Intel Xeon).", "r²SCAN+rVV10 force constants by finite differences in our DFT code (5 atoms): 126 s on 8 vCPUs (AMD EPYC 9755).", "single points of a molecule or a capped cluster in HSE06-D3(BJ), ωB97M-V, r²SCAN+rVV10, in a triple-zeta basis, in our DFT code, 3 runs (41 to 46 atoms): 53 to 70 s each on 16 vCPUs (AMD EPYC, Intel Xeon).", "single points of a molecule or a capped cluster in HSE06-D3(BJ), ωB97M-V, r²SCAN+rVV10, in a triple-zeta basis, in our DFT code (5 atoms): 12 s on 8 vCPUs (Intel Xeon)."]}